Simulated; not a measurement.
{"formula": "Tl2InVF6", "space_group": "P-1", "property": "orbital make-up of the electronic states", "method": {"name": "r²SCAN+U (U = 1 eV on V), with Löwdin's projections of the states", "program": "our DFT code", "known_error": "In our tests on eleven compounds of Cr to Ni, VASP's U, which acts on other orbitals than our DFT code's, gave the d states 1 to 9 points more of the valence edge, in one made the lowest empty state another band's, and moved the d states' centre up by up to 0.4 eV and the anion's p down by up to 0.6 in the five where those were compared, while another choice of orbitals often changes a share by 10 to 60% of itself."}, "notes": ["Our DFT code projects the states on free atoms' orbitals, made orthogonal by Löwdin's method, and our own script averages over energy, so counts and shares are approximate.", "A shell's centre is the mean energy of the middle 80% of its filled states, over all its element's atoms, and its marks are the means around their 10% and 90% points. Its count includes its share of the bonds, so a formally empty shell has one too.", "What a shell has below the lowest energy that is counted, as in the 2s bands of N, O and F, is left out, so its count can be short.", "Energies are from the valence-band top, and states are counted down to −12 eV, or −17 for Tl 6s and In 5s. A shell may have gaps between its marks, so its centre is a mean and needn't be a level. Weight in a distant band can pull a mark far out, and the centre too.", "The U lowers the filled states of the shell that it acts on and raises the empty ones, so these figures depend on its size.", "The shares of the highest filled and the lowest empty state are means over any states that are degenerate with them. Those within 0.3 eV can differ, since a flatter band nearby can outweigh that state.", "The rest of the states lies in shells that aren't named, such as most elements' outer s, or in no orbital, as between the atoms. Most metals' empty p shells aren't projected on, so their neighbours' counts and shares take in part of that weight.", "These states are calculated without spin–orbit coupling, which would split In 5p and Tl 6p.", "The remaining notes are on the crystal's structure and ground state.", "In our tests on five chlorides and bromides, the gap in r²SCAN with a U was up to 1.5 eV too narrow. We have tested no fluoride, whose gap may be several eV too narrow.", "r²SCAN+U can choose the wrong magnetic order, or give one to a crystal that really has none."], "caution": "The crystal's structure or ground state is in some doubt; see the notes after the results.", "structure": {"cell": {"a": 6.025, "b": 6.056, "c": 6.508, "alpha": 64.27, "beta": 63.91, "gamma": 60.8}, "sites": [["Tl", "2i", 0.2483, 0.249, 0.269], ["In", "1a", 0, 0, 0], ["V", "1h", 0.5, 0.5, 0.5], ["F", "2i", 0.2284, 0.3325, 0.6502], ["F", "2i", 0.2487, 0.7911, 0.6341], ["F", "2i", 0.3722, 0.6815, 0.2247]], "relaxed_in": "r²SCAN+U (U = 1 eV on V)", "starting_structure": "a calculated one from the Alexandria database"}, "values": {"filled_shells": {"Tl 6s": {"electrons_per_atom": 1.8, "centre_eV": -3.99, "lower_mark_eV": -6.4, "upper_mark_eV": -2.4}, "Tl 6p": {"electrons_per_atom": 0.5, "centre_eV": -4.46, "lower_mark_eV": -6.1, "upper_mark_eV": -1.3}, "In 5s": {"electrons_per_atom": 1.7, "centre_eV": -2.0, "lower_mark_eV": -6.3, "upper_mark_eV": -0.7}, "In 5p": {"electrons_per_atom": 0.5, "centre_eV": -5.29, "lower_mark_eV": -6.4, "upper_mark_eV": -3.1}, "V 3d": {"electrons_per_atom": 3.0, "centre_eV": -2.28, "lower_mark_eV": -6.1, "upper_mark_eV": 0.0}, "F 2p": {"electrons_per_atom": 5.6, "centre_eV": -4.76, "lower_mark_eV": -6.1, "upper_mark_eV": -3.4}}, "shares_within_0.3_eV_of_the_valence_band_top_percent": {"V 3d": 79, "F 2p": 17, "Tl 6p": 1, "In 5s": 1, "the rest": 1}, "shares_within_0.3_eV_of_the_conduction_band_bottom_percent": {"V 3d": 86, "F 2p": 10, "Tl 6p": 2, "In 5p": 1, "the rest": 1}, "shares_of_the_highest_filled_state_percent": {"V 3d": 77, "F 2p": 20, "In 5s": 1, "Tl 6p": 1, "Tl 6s": 1, "the rest": 1}, "shares_of_the_lowest_empty_state_percent": {"V 3d": 85, "F 2p": 8, "In 5p": 3, "Tl 6p": 3, "the rest": 1}, "other_spins_edge_below_the_valence_band_top_eV": 0.56, "other_spins_edge_above_the_conduction_band_bottom_eV": 0.59, "top_and_bottom_have_opposite_spins": false}, "ground_state": {"method": "r²SCAN+U", "program": "our DFT code", "energy_above_hull_meV_per_atom": 46, "magnetic_order": "ferromagnetic", "kind_of_order_is_decided_in_this_method": false}, "notes_on_the_results": {"notes": ["The remaining notes are on the crystal's structure and ground state.", "The magnetic order is undecided, since the lowest states are too close to rank with confidence.", "The gap depends on the order: in r²SCAN+U and on the same k-points, another state, with opposed spins and no net moment, has a gap that is 0.06 eV wider.", "The electrons with a U may settle in several states, and this is the lowest that a search found in this cell."]}, "run_times": {"this_property": ["Our DFT code, r²SCAN+U single point with density of states (10 atoms, 5×5×5 k-mesh, 1,210-point k-mesh for the density of states, spin-polarised): 1.8 min on 16 vCPUs (Intel Xeon)."]}}